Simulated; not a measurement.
{"formula": "SrAgAlF6", "space_group": "P-31c", "property": "relaxed structure and formation energy", "method": {"name": "r²SCAN", "program": "dft", "known_error": "On oxides and halides in our tests, it missed measured formation enthalpies by 0.07 eV per atom and volumes by 1% on average. Its competing phases and elements may have used any of our builds. Put on one zero, their energies agreed within 0.13 meV per atom in nine of ten, but about one magnetic run in fifty ended in another state."}, "notes": ["A learned potential took the relaxation's first steps, and DFT finished it. No distortion of lower symmetry was looked for, except any that an order of spins or orbitals brings, so the crystal may be unstable against one.", "The hull is built from a list of measured and predicted phases of these elements, in the same method. Most of those were relaxed by a learned potential and then loosely by DFT, which in a few left the potential's cell as it was.", "In our tests the cohesive energies of 22 transition metals missed by 0.4 eV per atom on average, and a compound carries its elements' errors in proportion.", "The formation energy is relative to fcc Ag, fcc Sr (ferromagnetic in r²SCAN, unlike the real metal; the moments lower that metal by about 8 meV per Sr atom), fcc Al and F₂ molecules.", "Our list of phases has no other structure of this formula, so none was compared.", "r²SCAN puts Cu's and Ag's filled d levels too high, so such a compound's gap is typically 1 to 2 eV too narrow, and can close."], "values": {"formation_energy_eV_per_atom": -3.345, "energy_above_hull_meV_per_atom": 71, "cohesive_energy_eV_per_atom": 4.85, "band_gap_eV": 3.51, "gap_is_direct": true, "least_direct_gap_eV": 3.51, "density_g_per_cm3": 4.49, "volume_Å3_per_atom": 13.82, "magnetic_order": "none", "dimensions_of_bonding": 3, "is_polar": false, "nearest_neighbours_Å": {"Al–F": 1.81, "Sr–F": 2.46, "Ag–F": 2.47}, "neighbours": {"Ag": "6 F at 2.47 Å", "Sr": "6 F at 2.46 Å", "Al": "6 F at 1.81 Å [AlF₆ octahedron]", "F": "1 Al at 1.81 Å, 1 Sr at 2.46 Å and 1 Ag at 2.47 Å"}, "shortest_distances_of_other_pairs_Å": {"Sr–Al": 3.41, "Ag–Sr": 3.98, "Ag–Al": 3.98}, "lowest_mixture_of_other_formulas": [{"formula": "Ag2AlF5", "space_group": "Immm", "share_of_atoms": 0.444, "formation_energy_eV_per_atom": -2.545, "structure_is_from": "Alexandria"}, {"formula": "SrAlF5", "space_group": "P2_1/c", "share_of_atoms": 0.389, "formation_energy_eV_per_atom": -4.056, "structure_is_from": "the Materials Project"}, {"formula": "SrF2", "space_group": "Fm-3m", "share_of_atoms": 0.167, "formation_energy_eV_per_atom": -4.24, "structure_is_from": "the Materials Project"}], "energy_above_that_mixture_meV_per_atom": 71}, "structure": {"cell": {"a": 5.911, "c": 8.218}, "sites": [["Ag", "2b", 0, 0, 0], ["Sr", "2c", "1/3", "2/3", 0.25], ["Al", "2d", "2/3", "1/3", 0.25], ["F", "12i", 0.0797, 0.4113, 0.6274]], "relaxed_in": "r²SCAN", "before_relaxation": {"source": "a calculated one from the Alexandria database", "space_group": "P-31c", "cell": {"a": 5.938, "c": 8.789}, "sites": [["Ag", "2b", 0, 0, 0], ["Sr", "2c", "1/3", "2/3", 0.25], ["Al", "2d", "2/3", "1/3", 0.25], ["F", "12i", 0.0764, 0.4101, 0.6334]]}}, "notes_on_the_results": {"notes": ["Through its 6 F, Ag shares corners with 6 Sr and 6 Al. Through its 6 F, Sr shares edges with 3 Al, and corners with 6 Ag. Through its 6 F, Al shares edges with 3 Sr, and corners with 6 Ag.", "No moments survive from a start with parallel spins.", "The band gap is direct, at Γ."]}, "run_times": {"relaxation_and_ground_state": ["The learned potential PET-MAD, first guess at the structure, which DFT may not use (18 atoms): 15 s on 4 vCPUs (AMD EPYC).", "r²SCAN single point, 2 runs (18 atoms): 16 s (48 k-points, spin-polarised) and 22 s (245 k-points) on 4 vCPUs (Intel Xeon).", "r²SCAN relaxation (18 atoms, 48 k-points, 6 steps): 19 s on 4 vCPUs (Intel Xeon).", "r²SCAN single point with band energies, 2 runs (18 atoms, 48 k-points, bands at 50 k-points): 5 to 6 s each on 16 vCPUs (AMD EPYC).", "r²SCAN single point with band energies (18 atoms, 48 k-points, bands at 33 k-points): 16 s on 4 vCPUs (Intel Xeon).", "Together these used 8.8 vCPU-minutes."]}}